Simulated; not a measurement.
{"formula": "Sr4AgIn", "space_group": "C2/c", "property": "electric field gradients and quadrupole couplings", "method": {"name": "r²SCAN", "program": "dft", "known_error": "In our tests on 74 crystals, 83 quadrupole couplings of various elements lay typically 10% from the measured ones, and within 25% four times in five, though small ones can be far off."}, "notes": ["The gradients are for atoms at rest. Vzz is the tensor's principal value of largest size. A coupling is the size of eQVzz/h, for the isotope's tabulated quadrupole moment Q (Stone, IAEA, INDC(NDS)-0833, 2021). A site's number counts its element's sites in the structure's order.", "Spin–orbit coupling is left out, which can move the gradients at and beside In. In our tests it moved some heavy elements' by next to nothing, and Bi's in Bi₂Se₃ by over half."], "caution": "Some of these results are doubtful; see the notes after them.", "values": {"sites": {"Sr1": {"Vzz_1e21_V_per_m2": 3.27, "asymmetry": 0.76, "isotope": "87Sr", "quadrupole_coupling_size_MHz": 24.1, "highest_NQR_line_MHz": 3.82}, "Sr2": {"Vzz_1e21_V_per_m2": 5.1, "asymmetry": 0.88, "isotope": "87Sr", "quadrupole_coupling_size_MHz": 37.6, "highest_NQR_line_MHz": 5.86}, "Ag": {"Vzz_1e21_V_per_m2": 6.08, "asymmetry": 0.09}, "In": {"Vzz_1e21_V_per_m2": 10.3, "asymmetry": 0.22, "Vzz_axis": "at 58° to its shortest bond (to Sr)", "isotope": "115In", "quadrupole_coupling_size_MHz": 192, "highest_NQR_line_MHz": 31.8}}}, "structure": {"cell": {"a": 10.375, "b": 15.402, "c": 7.405, "beta": 123.4}, "sites": [["Sr", "8f", 0.1251, 0.1822, 0.0926], ["Sr", "8f", 0.2003, 0.4424, 0.2705], ["Ag", "4e", 0, 0.0034, 0.25], ["In", "4e", 0, 0.6344, 0.25]], "relaxed_in": "r²SCAN", "starting_structure": "a calculated one from the Alexandria database"}, "ground_state": {"method": "r²SCAN", "program": "dft", "energy_above_hull_meV_per_atom": 62, "magnetic_order": "none"}, "notes_on_the_results": {"notes": ["By Löwdin's projections, In's p orbital along the axis of Vzz holds 0.84 electrons, and the two across it 0.97 each on average. These counts move charge from anions to cations, so they compare only between sites with like neighbours, and to about 0.03 electron. In our tests an imbalance of under 0.2 electron followed the gradient poorly.", "At Sr1, Sr2 and Ag, a coarser mesh of k-points may change the gradient by up to a quarter, or by 0.04 × 10²¹ V/m² where it is small.", "Where the asymmetry is near 1, Vzz's sign and axis say little."]}, "run_times": {"this_property": ["r²SCAN single point with electric field gradients, 2 runs (12 atoms): 9 s (192 k-points) and 33 s (420 k-points) on 16 vCPUs (AMD EPYC).", "r²SCAN single point (12 atoms, 192 k-points): 23 s on 16 vCPUs (AMD EPYC).", "Together these used 17 vCPU-minutes."]}}